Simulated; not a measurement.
{"formula": "Cs2LiVO4", "space_group": "Cmc2_1", "property": "surface energy and band edges", "of": {"face": "(0 1 0)", "termination": "Cs, with Cs at 0.44 Å and O at 0.84 Å beneath it as cut"}, "method": {"name": "r²SCAN on a slab, with HSE06 for the band edges that are marked so", "program": "dft", "known_error": "In our tests on ten faces, ionisation energies were on average 0.4 eV off in HSE06 and 0.8 in r²SCAN, and up to 1.1 and 1.7 too low (MgO), and seven faces' affinities 0.3 and 0.4 eV off on average, and up to 0.9 and 1.2; the surface energy is untested."}, "notes": ["The cut breaks 24.3 Cs–O (3.11 to 3.85 Å) bonds per nm², for the two new faces together.", "The slab is bare and stoichiometric. A learned potential (PET-OMat) chose its cut and starting positions, from which r²SCAN relaxed it, with its middle held. A reconstruction may have been missed.", "The remaining notes are on the crystal's structure and ground state.", "In a chromate or an alkali metal's vanadate, the gap in r²SCAN can be too wide, as four were by 15 to 23% in our tests."], "structure": {"cell": {"a": 6.029, "b": 12.244, "c": 8.2}, "sites": [["Cs", "4a", 0, 0.0704, 0], ["Cs", "4a", 0, 0.3935, 0.1363], ["Li", "4a", 0, 0.2044, 0.4144], ["V", "4a", 0, 0.2999, 0.6961], ["O", "4a", 0, 0.1629, 0.6508], ["O", "4a", 0, 0.3612, 0.5084], ["O", "8b", 0.2344, 0.3356, 0.8021]], "relaxed_in": "r²SCAN", "starting_structure": "a measured one from the Crystallography Open Database", "slab": {"atoms": 48, "thickness_A": 18.4, "surface_cell": {"a": 6.03, "b": 8.2, "gamma": 90.0}}}, "values": {"surface_energy_J_per_m2": 0.16, "ionisation_energy_eV": 4.21, "electron_affinity_eV": -0.2, "ionisation_energy_hse06_eV": 4.93, "electron_affinity_hse06_eV": -0.7, "tensile_surface_stress_averaged_over_directions_N_per_m": 0.2, "outer_atoms_move_out_from_slab_middle_A": {"Cs": -0.08}}, "ground_state": {"method": "r²SCAN", "program": "dft", "energy_above_hull_meV_per_atom": 0, "magnetic_order": "none"}, "run_times": {"this_property": ["The learned potential PET-OMat, first guess at the structure, which DFT may not use (16 atoms): 12 s on 4 vCPUs (AMD EPYC).", "The learned potential PET-OMat, screening and relaxations of candidate slabs, 3 runs (at most 128 atoms): from 2.3 min (1 face) to 9.9 min (14 faces) on 16 vCPUs, summing to 16 min.", "r²SCAN relaxation in a fixed cell (32 atoms, 6 k-points, cell with vacuum, 4 steps): 18 s on 16 vCPUs (AMD EPYC).", "r²SCAN single point, 2 runs: 16 s (16 atoms, 48 k-points) and 61 s (32 atoms, 12 k-points, cell with vacuum) on 4 vCPUs.", "r²SCAN relaxation in a fixed cell, 5 runs (cell with vacuum): from 23 s (48 atoms, 6 k-points, 3 steps) to 64 s (96 atoms, 3 k-points, 7 steps) on 16 vCPUs (AMD EPYC), summing to 3.0 min.", "r²SCAN single point, 6 runs (cell with vacuum): from 17 s (64 atoms, 2 k-points) to 1.7 min (96 atoms, 8 k-points) on 16 vCPUs (AMD EPYC), summing to 5.1 min.", "r²SCAN single point, 5 runs: from 15 s (16 atoms, 45 k-points) to 91 s (16 atoms, 72 k-points) on 4 vCPUs, summing to 3.4 min.", "r²SCAN single point with band energies, 3 runs (cell with vacuum): from 39 s (48 atoms, 9 k-points, bands at 16 k-points) to 4.0 min (96 atoms, 8 k-points, bands at 15 k-points) on 16 vCPUs (AMD EPYC), summing to 5.6 min.", "r²SCAN single point with band energies, 2 runs (16 atoms, bands at 1 k-point): 11 s (3×3×3 k-mesh) and 11 s (32 k-points) on 4 vCPUs (AMD EPYC).", "HSE06 single point with band energies (16 atoms, 3×3×3 k-mesh, bands at 3 k-points): 17 s on 16 vCPUs (AMD EPYC).", "HSE06 single point, 3 runs (cell with vacuum): from 26 s (32 atoms, 4 k-points) to 70 s (64 atoms, 2 k-points) on 16 vCPUs (AMD EPYC), summing to 2.0 min.", "Together these used 9.1 vCPU-hours.", "These runs were for 3 cuts of its faces together."]}}